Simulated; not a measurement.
{"formula": "Ba4ZnSi3", "space_group": "Pmm2", "property": "plasma frequency and Fermi velocity", "method": {"name": "r²SCAN", "program": "The DFT code and BoltzTraP2 26.3.1", "known_error": "In our tests on 28 metals, its plasma frequencies missed the measured ones by 13% in the median and were mostly too high, most of all in the magnets Fe and FeSn, at 1.7 and 2.6 times the measured."}, "notes": ["BoltzTraP2 interpolated the bands from 920 irreducible k-points. The sums over the Fermi surface are at 300 K, without spin–orbit coupling. The plasma frequency is Drude's, unscreened. All electrons are taken to have one mean free path λ, which isn't calculated. Correlations that make electrons heavier are left out."], "caution": "Some of these results are doubtful; see the notes after them.", "structure": {"cell": {"a": 4.288, "b": 4.946, "c": 12.438}, "sites": [["Ba", "1a", 0, 0, 0], ["Ba", "1b", 0, 0.5, 0.4805], ["Ba", "1c", 0.5, 0, 0.2699], ["Ba", "1d", 0.5, 0.5, 0.7687], ["Zn", "1a", 0, 0, 0.6731], ["Si", "1b", 0, 0.5, 0.1888], ["Si", "1c", 0.5, 0, 0.5668], ["Si", "1d", 0.5, 0.5, 0.0788]], "relaxed_in": "r²SCAN", "starting_structure": "a calculated one from the Alexandria database"}, "values": {"plasma_frequency_eV": 1.48, "rms_fermi_velocity_1e5_m_per_s": 3.34, "resistivity_times_mean_free_path_1e-16_ohm_m2": 87.0, "lowest_plasma_frequency_eV": 0.53, "highest_plasma_frequency_eV": 2.18, "resistivity_times_mean_free_path_along_best_axis_1e-16_ohm_m2": 47.2, "resistivity_times_mean_free_path_along_worst_axis_1e-16_ohm_m2": 359}, "ground_state": {"method": "r²SCAN", "program": "dft", "energy_above_hull_meV_per_atom": 50, "magnetic_order": "none"}, "notes_on_the_results": {"notes": ["The plasma frequency is 2.18 eV along a, 1.25 along b and 0.53 along c, with a root mean square of 1.48. On their own k-mesh, these sums have 0.25 states per eV and atom at the Fermi level.", "The resistivity times λ is 47.2 × 10⁻¹⁶ Ω m² along a, 95.2 along b and 359 along c, with a harmonic mean of 87.0.", "In this method it has few carriers, whose number rests on a slight overlap of the bands, so these figures are only rough."]}, "run_times": {"this_property": ["r²SCAN single point with band energies (8 atoms, 168 k-points, bands at 64 k-points): 28 s on 4 vCPUs (AMD EPYC).", "r²SCAN single point with band energies, 6 runs (8 atoms, 168 k-points): from 12 s (bands at 150 k-points) to 31 s (bands at 920 k-points) on 16 vCPUs (AMD EPYC), summing to 1.9 min.", "BoltzTraP2, band interpolation and Boltzmann transport, 4 runs (8 atoms): from 3 s (4 bands, 64 irreducible k-points) to 8 s (6 bands, 920 irreducible k-points) on 4 vCPUs (AMD EPYC), summing to 18 s.", "Together these used 34 vCPU-minutes."]}}